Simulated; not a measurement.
{"material": "amorphous Si₀.₈Be₀.₂O₁.₈ on 4H-SiC", "family": "amorphous insulators on GaN and silicon carbide", "design": {"channel": "4H-SiC", "host": "Si", "guest": "Be", "share": 0.2, "nitrogen": 0}, "what": "one cell of amorphous Si₀.₈Be₀.₂O₁.₈", "formula": "Be9O81Si36", "method": "Quenched from the melt with the learned potential PET-MAD, which also gave the vibrations, and relaxed with its cell in r²SCAN (our DFT code). The gap with vibrations is from one snapshot, so its difference from the gap at rest is noisy. A gap is at Γ. It passes over one filled level for every 20 anions, and up to as many empty ones that are spread over fewer than ten atoms. The optical permittivity is from r²SCAN in VASP.", "check_against_measurements": {"summary": "Barriers for holes were compared with 18 photoemission values from three groups, mostly of simple oxides on GaN. A change of insulator within one group's values was 0.63 eV off, against 1.03 eV for predicting no change, but among the metal oxides alone it was hardly better than predicting no change. Barriers for electrons failed the same check (1.6 eV off, no better than no change), and oxynitrides, the interface's own dipole and the other properties are unchecked.", "properties": {"barrier for holes": {"bar": "missed, with an error in a change of 0.63 eV, where 0.5 was allowed and predicting no change gives 1.03", "least_change_taken_as_resolved": "0.65 eV"}}, "failed": {"barrier for electrons": "an error in a change of 1.63 eV, against a bar of 0.50 and 1.60 for predicting no change"}}, "known_limit": "Against 12 measured cases on GaN and SiC, ten of this method's conduction edges were within about 0.8 eV, as often high as low. MgO's was about 3 eV too low, and that of an oxide of Al and Ti 1.5 eV too high. So a change in the barrier for electrons between insulators was no better than predicting none.", "caveats": ["By our own rule, a cell is partly crystallised if its cations' strongest Bragg peak is over half a perfect crystal's. Glassy ones have 0.15 to 0.4 of it, and some lie between.", "The hybrid's gaps of these glasses can miss those of real films by about 2 eV either way. Silica's is 9.9 eV against a measured 8.9 (Afanas'ev and Stesmans, 2000), and MgO's barriers on GaN are 2.3 eV for holes and 0.1 for electrons, against a measured 1.2 and 2.8 (Supardan and colleagues, 2019)."], "quench_ps": 14.4, "partly_crystallised": false, "density_g_cm3": 2.31, "optical_permittivity_zz": 2.218, "gap_ev": {"r2scan": 5.772, "hse06": 6.89, "dielectric_dependent_pbe0": 9.729, "dielectric_dependent_pbe0_with_vibrations": 9.364}, "cations": {"Be": {"anions_around": 3.333, "median_bond_angstrom": 1.594}, "Si": {"anions_around": 4.0, "median_bond_angstrom": 1.619}}, "largest_force_left_ev_angstrom": 0.031, "structure_from_learned_potential": {"lattice_angstrom": [[11.973, 0.0, 0.0], [0.0, 11.973, 0.0], [0.0, 0.0, 11.973]], "sites_fractional": [["Be", 0.075, 0.8765, 0.4691], ["Si", 0.1267, 0.6796, 0.0635], ["O", 0.3823, 0.295, 0.5649], ["O", 0.3241, 0.3452, 0.9883], ["Si", 0.1437, 0.6962, 0.6276], ["Be", 0.0004, 0.3645, 0.3693], ["O", 0.6323, 0.8378, 0.5479], ["Si", 0.7334, 0.6384, 0.9657], ["O", 0.4685, 0.1585, 0.4191], ["O", 0.7686, 0.9272, 0.3989], ["O", 0.2887, 0.5178, 0.8483], ["O", 0.2695, 0.7431, 0.3256], ["Si", 0.0507, 0.0685, 0.6141], ["O", 0.9219, 0.4685, 0.1593], ["Be", 0.8471, 0.0691, 0.7202], ["O", 0.5572, 0.2296, 0.6887], ["Be", 0.2531, 0.0037, 0.7063], ["O", 0.2733, 0.996, 0.0741], ["Si", 0.3579, 0.8461, 0.3338], ["O", 0.4945, 0.4629, 0.9095], ["O", 0.3256, 0.5445, 0.3672], ["O", 0.4597, 0.807, 0.4125], ["Si", 0.5742, 0.5097, 0.527], ["O", 0.0633, 0.8516, 0.3481], ["O", 0.7249, 0.8937, 0.1767], ["O", 0.9255, 0.8313, 0.185], ["O", 0.413, 0.107, 0.2151], ["O", 0.3042, 0.9171, 0.7827], ["Si", 0.4043, 0.8343, 0.7592], ["O", 0.5804, 0.2523, 0.2578], ["O", 0.8074, 0.0829, 0.2517], ["Si", 0.9602, 0.1019, 0.9371], ["O", 0.8697, 0.3649, 0.3508], ["O", 0.5907, 0.1219, 0.8778], ["O", 0.1464, 0.2939, 0.8862], ["Be", 0.8162, 0.4211, 0.4772], ["Si", 0.2718, 0.6518, 0.8536], ["O", 0.8691, 0.8419, 0.9781], ["O", 0.0435, 0.3969, 0.4954], ["Si", 0.5858, 0.3707, 0.1919], ["O", 0.7561, 0.1505, 0.7312], ["O", 0.8884, 0.0226, 0.848], ["Si", 0.4116, 0.4463, 0.3378], ["Si", 0.6355, 0.847, 0.8631], ["Si", 0.0604, 0.4596, 0.1712], ["O", 0.0128, 0.1894, 0.5658], ["O", 0.9347, 0.0019, 0.6452], ["Si", 0.5181, 0.1377, 0.2955], ["O", 0.0274, 0.3496, 0.7125], ["Si", 0.7976, 0.1458, 0.1331], ["O", 0.7447, 0.7103, 0.4105], ["Si", 0.7535, 0.8213, 0.4848], ["O", 0.6768, 0.1195, 0.0789], ["O", 0.2484, 0.1625, 0.441], ["O", 0.429, 0.804, 0.6295], ["O", 0.8498, 0.3441, 0.5724], ["O", 0.0736, 0.8097, 0.5892], ["O", 0.5129, 0.448, 0.4251], ["Si", 0.361, 0.237, 0.4462], ["O", 0.6431, 0.7185, 0.9045], ["Be", 0.9487, 0.847, 0.6468], ["O", 0.9494, 0.2196, 0.8758], ["O", 0.1223, 0.3957, 0.0714], ["O", 0.7018, 0.4358, 0.2269], ["Si", 0.0229, 0.3312, 0.8455], ["Be", 0.9421, 0.7293, 0.8999], ["O", 0.4842, 0.0102, 0.0391], ["Si", 0.0518, 0.8713, 0.217], ["Si", 0.8588, 0.8906, 0.8503], ["O", 0.667, 0.3247, 0.8544], ["O", 0.2457, 0.6788, 0.5375], ["O", 0.898, 0.5461, 0.4619], ["O", 0.9518, 0.8128, 0.7909], ["O", 0.0798, 0.0467, 0.9635], ["O", 0.2873, 0.9509, 0.3826], ["O", 0.0228, 0.6588, 0.9746], ["O", 0.5225, 0.8817, 0.8064], ["O", 0.6008, 0.0312, 0.2984], ["O", 0.3858, 0.338, 0.7725], ["O", 0.3857, 0.7167, 0.8268], ["O", 0.1815, 0.6906, 0.7569], ["O", 0.1092, 0.0043, 0.5013], ["O", 0.5369, 0.6381, 0.5363], ["Si", 0.2485, 0.0334, 0.481], ["O", 0.7638, 0.6951, 0.087], ["Si", 0.1543, 0.0572, 0.0785], ["Si", 0.7252, 0.9795, 0.2846], ["Si", 0.8291, 0.3889, 0.2213], ["O", 0.1108, 0.592, 0.3991], ["O", 0.972, 0.4384, 0.9026], ["O", 0.3128, 0.0166, 0.5934], ["Si", 0.6021, 0.0501, 0.9903], ["Si", 0.2389, 0.6394, 0.4058], ["O", 0.0821, 0.0009, 0.1801], ["O", 0.5906, 0.3413, 0.061], ["O", 0.8487, 0.6321, 0.8922], ["O", 0.7071, 0.5012, 0.4952], ["O", 0.3455, 0.3297, 0.3493], ["O", 0.0585, 0.5903, 0.6117], ["O", 0.6643, 0.932, 0.965], ["O", 0.8539, 0.8132, 0.5716], ["O", 0.8909, 0.0952, 0.0509], ["Si", 0.4667, 0.3262, 0.665], ["Si", 0.3927, 0.9981, 0.1362], ["O", 0.476, 0.4477, 0.2176], ["O", 0.1263, 0.7968, 0.1294], ["Si", 0.5154, 0.7725, 0.5321], ["O", 0.1127, 0.5846, 0.1588], ["Si", 0.3711, 0.4158, 0.8809], ["O", 0.0825, 0.3923, 0.2832], ["Si", 0.0278, 0.5385, 0.4917], ["Si", 0.6479, 0.2058, 0.7862], ["Si", 0.197, 0.303, 0.0113], ["Be", 0.7818, 0.6029, 0.4542], ["O", 0.1832, 0.1903, 0.0858], ["O", 0.5359, 0.4412, 0.6377], ["O", 0.4023, 0.8848, 0.2115], ["O", 0.7442, 0.8722, 0.7837], ["O", 0.1374, 0.0639, 0.7129], ["Be", 0.9486, 0.5535, 0.9316], ["O", 0.2333, 0.678, 0.9812], ["Si", 0.6122, 0.408, 0.9459], ["O", 0.6931, 0.5121, 0.9766], ["Si", 0.8157, 0.8181, 0.1112], ["Si", 0.9765, 0.3162, 0.594], ["O", 0.8237, 0.2757, 0.1479]]}, "structure_after_r2scan": {"lattice_angstrom": [[12.01, 0.028, 0.19], [0.028, 12.032, 0.162], [0.19, 0.162, 11.886]], "sites_fractional": [["Be", 0.0752, 0.8748, 0.4674], ["Si", 0.1234, 0.681, 0.0618], ["O", 0.381, 0.2893, 0.5718], ["O", 0.3229, 0.3429, 0.9924], ["Si", 0.1428, 0.6915, 0.6257], ["Be", 0.9968, 0.3643, 0.3704], ["O", 0.6313, 0.8306, 0.5499], ["Si", 0.7329, 0.6422, 0.9646], ["O", 0.4694, 0.1569, 0.4253], ["O", 0.7682, 0.9255, 0.4025], ["O", 0.2921, 0.5149, 0.846], ["O", 0.273, 0.7446, 0.3226], ["Si", 0.0481, 0.0642, 0.6126], ["O", 0.9196, 0.4676, 0.1572], ["Be", 0.8474, 0.0694, 0.7176], ["O", 0.564, 0.2313, 0.6849], ["Be", 0.2481, 0.9974, 0.7085], ["O", 0.2722, 0.006, 0.0816], ["Si", 0.3605, 0.8464, 0.3323], ["O", 0.4945, 0.4621, 0.9092], ["O", 0.3285, 0.5452, 0.3616], ["O", 0.4616, 0.8072, 0.4102], ["Si", 0.5729, 0.5097, 0.5237], ["O", 0.0604, 0.8467, 0.3481], ["O", 0.7245, 0.8918, 0.1814], ["O", 0.9238, 0.8228, 0.1857], ["O", 0.4107, 0.1083, 0.2241], ["O", 0.303, 0.9145, 0.7875], ["Si", 0.4043, 0.8342, 0.7596], ["O", 0.5811, 0.2479, 0.2564], ["O", 0.8045, 0.0803, 0.2536], ["Si", 0.9647, 0.1041, 0.9373], ["O", 0.8666, 0.3644, 0.3531], ["O", 0.5995, 0.1281, 0.8762], ["O", 0.1485, 0.2986, 0.8855], ["Be", 0.8155, 0.4193, 0.4798], ["Si", 0.2724, 0.6478, 0.8505], ["O", 0.8654, 0.8457, 0.9802], ["O", 0.0432, 0.3956, 0.4944], ["Si", 0.5875, 0.3667, 0.1887], ["O", 0.7656, 0.1594, 0.7279], ["O", 0.8959, 0.0279, 0.8476], ["Si", 0.4144, 0.4461, 0.3365], ["Si", 0.6348, 0.855, 0.8623], ["Si", 0.0572, 0.461, 0.1696], ["O", 0.012, 0.1879, 0.5688], ["O", 0.9311, 0.998, 0.6413], ["Si", 0.5175, 0.1351, 0.2996], ["O", 0.0302, 0.3484, 0.7109], ["Si", 0.7991, 0.1445, 0.1338], ["O", 0.7504, 0.71, 0.4108], ["Si", 0.7548, 0.817, 0.4877], ["O", 0.6808, 0.1196, 0.0782], ["O", 0.25, 0.161, 0.4443], ["O", 0.4263, 0.8046, 0.6285], ["O", 0.8504, 0.3442, 0.5774], ["O", 0.073, 0.8056, 0.5881], ["O", 0.5154, 0.4508, 0.421], ["Si", 0.3616, 0.2349, 0.4523], ["O", 0.6483, 0.7257, 0.9008], ["Be", 0.9459, 0.8434, 0.6469], ["O", 0.9518, 0.2253, 0.8822], ["O", 0.1217, 0.4028, 0.0672], ["O", 0.7008, 0.4309, 0.2246], ["Si", 0.0254, 0.3354, 0.8459], ["Be", 0.9412, 0.7318, 0.8988], ["O", 0.481, 0.0293, 0.0389], ["Si", 0.0479, 0.867, 0.216], ["Si", 0.8607, 0.8979, 0.8521], ["O", 0.67, 0.3325, 0.8459], ["O", 0.2462, 0.6746, 0.5344], ["O", 0.9001, 0.545, 0.4619], ["O", 0.9501, 0.8166, 0.7909], ["O", 0.0845, 0.0497, 0.9623], ["O", 0.288, 0.949, 0.3825], ["O", 0.0209, 0.6627, 0.9744], ["O", 0.5224, 0.8818, 0.8027], ["O", 0.5982, 0.0276, 0.3017], ["O", 0.3906, 0.3317, 0.7791], ["O", 0.386, 0.714, 0.8252], ["O", 0.1819, 0.6852, 0.7545], ["O", 0.1087, 0.0023, 0.499], ["O", 0.5336, 0.6366, 0.5338], ["Si", 0.2484, 0.0304, 0.4809], ["O", 0.76, 0.6948, 0.0874], ["Si", 0.1503, 0.0605, 0.0809], ["Si", 0.7231, 0.9769, 0.288], ["Si", 0.8281, 0.3854, 0.2218], ["O", 0.1141, 0.5903, 0.3973], ["O", 0.9747, 0.4442, 0.8986], ["O", 0.309, 0.0099, 0.5938], ["Si", 0.6037, 0.0566, 0.9912], ["Si", 0.241, 0.6382, 0.4022], ["O", 0.0748, 0.9978, 0.1798], ["O", 0.5971, 0.3394, 0.0571], ["O", 0.8506, 0.6356, 0.892], ["O", 0.707, 0.5003, 0.4945], ["O", 0.3484, 0.3309, 0.3563], ["O", 0.0576, 0.5869, 0.6116], ["O", 0.6543, 0.9331, 0.969], ["O", 0.8521, 0.8078, 0.5754], ["O", 0.8937, 0.0921, 0.0526], ["Si", 0.4675, 0.3228, 0.6661], ["Si", 0.3914, 0.0067, 0.1394], ["O", 0.4777, 0.4437, 0.2134], ["O", 0.1253, 0.7974, 0.1256], ["Si", 0.514, 0.7706, 0.5309], ["O", 0.1062, 0.5866, 0.1599], ["Si", 0.3732, 0.4135, 0.8828], ["O", 0.0792, 0.3908, 0.2811], ["Si", 0.0287, 0.5367, 0.4916], ["Si", 0.6552, 0.2132, 0.7816], ["Si", 0.1938, 0.3056, 0.012], ["Be", 0.7847, 0.6008, 0.4533], ["O", 0.1704, 0.194, 0.0894], ["O", 0.5305, 0.4402, 0.6354], ["O", 0.4059, 0.8889, 0.2086], ["O", 0.7464, 0.8913, 0.7859], ["O", 0.1307, 0.0549, 0.7129], ["Be", 0.9503, 0.5572, 0.9308], ["O", 0.2312, 0.6734, 0.9786], ["Si", 0.6142, 0.4112, 0.9413], ["O", 0.6896, 0.517, 0.972], ["Si", 0.8137, 0.8149, 0.1147], ["Si", 0.9763, 0.3143, 0.5964], ["O", 0.8278, 0.2728, 0.1503]]}, "run_times": ["r²SCAN and HSE06 on the channel's crystal in our DFT code (8 atoms): 8 s on 16 vCPUs (Intel Xeon).", "melt, quench and vibrations of the glass with PET-MAD, 6 runs (126 atoms): 2,245 to 2,468 s each on 4 vCPUs (AMD EPYC).", "r²SCAN relaxation of the glass in our DFT code, 6 runs (126 atoms): 110 to 371 s each on 16 vCPUs (AMD EPYC).", "levels of the glass in our DFT code, once with HSE06 and twice with dielectric-dependent PBE0, 6 runs (126 atoms): 200 to 376 s each on 16 vCPUs (AMD EPYC, Intel Xeon).", "melt and quench of the insulator on the channel with PET-MAD, 10 runs (292 atoms): 697 to 2,661 s each on 16 vCPUs (AMD EPYC, Intel Xeon).", "r²SCAN relaxation of the stack in our DFT code, 10 runs (388 atoms): 176 to 300 s each on 16 vCPUs (AMD EPYC, Intel Xeon)."]}